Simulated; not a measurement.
{"formula": "C9H16O4", "space_group": "C2/c", "property": "Bader charges", "method": {"name": "r²SCAN+rVV10, with Bader's analysis of the density", "program": "our DFT code", "known_error": "In our tests on over 100 crystals, our DFT code's and VASP's mean charges of an element differed by 0.01 e in the median, and by about 0.3 e at most, in perchlorates, where our DFT code's match a calculation with all the electrons."}, "notes": ["Sites are numbered by element in the order of the structure's list, and are given only where an element's atoms differ by 0.05 e or more.", "A Bader charge is not an oxidation state: in a salt it's usually smaller, and in an alloy it also counts how the atoms share the space.", "Our own script averages the atoms' charges, and gives any maximum of the density on a bond between two like atoms of a non-metal or metalloid to those atoms.", "The remaining notes are on the crystal's structure and ground state.", "In a crystal of molecules, the gap in r²SCAN+rVV10 was typically 35 to 45% narrower than by G₀W₀ in our tests."], "values": {"mean_charges_e": {"C": 0.39, "H": 0.09, "O": -1.25}, "charges_of_unlike_sites_e": {"C1": 0.03, "C2": 0.03, "C3": 0.03, "C4": 0.01, "C5": 1.65, "H1": -0.02, "H2": -0.01, "H3": 0.0, "H4": 0.0, "H5": 0.02, "H6": 0.06, "H7": 0.05, "H8": 0.65}, "mean_basin_volumes_Å3": {"C": 7.5, "H": 5.8, "O": 15.8}}, "structure": {"cell": {"a": 22.566, "b": 4.595, "c": 9.306, "beta": 112.2}, "sites": [["C", "4e", 0, 0.1922, 0.25], ["C", "8f", 0.049, 0.0062, 0.2159], ["C", "8f", 0.0983, 0.1783, 0.1756], ["C", "8f", 0.1474, 0.0254, 0.6541], ["C", "8f", 0.1925, 0.108, 0.0898], ["H", "8f", 0.0246, 0.3366, 0.3487], ["H", "8f", 0.0239, 0.1428, 0.6198], ["H", "8f", 0.0737, 0.1339, 0.8161], ["H", "8f", 0.0746, 0.3046, 0.0694], ["H", "8f", 0.1223, 0.3362, 0.2674], ["H", "8f", 0.1237, 0.2023, 0.5734], ["H", "8f", 0.1756, 0.1356, 0.7621], ["H", "8f", 0.2296, 0.4659, 0.9429], ["O", "8f", 0.1817, 0.3382, 0.0166], ["O", "8f", 0.2435, 0.052, 0.6123]], "relaxed_in": "r²SCAN+rVV10", "starting_structure": "a measured one from the Crystallography Open Database"}, "ground_state": {"method": "r²SCAN+rVV10", "program": "our DFT code", "energy_above_hull_meV_per_atom": 82, "magnetic_order": "none"}, "notes_on_the_results": {"notes": ["The remaining notes are on the crystal's structure and ground state.", "Its volume ends 7% smaller than in the measured structure from which it began. The calculation leaves out thermal and zero-point expansion."]}, "run_times": {"this_property": ["Our DFT code, r²SCAN+rVV10 single point with Bader charges (58 atoms, 96 k-points): 44 s on 16 vCPUs (Intel Xeon)."]}}